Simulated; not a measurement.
{"formula": "BaPbCd2F8", "space_group": "I-4m2", "property": "Bader charges", "method": {"name": "r²SCAN, with Bader's analysis of the density", "program": "our DFT code", "known_error": "In our tests on over 100 crystals, our DFT code's and VASP's mean charges of an element differed by 0.01 e in the median, and by about 0.3 e at most, in perchlorates, where our DFT code's match a calculation with all the electrons."}, "notes": ["A Bader charge is not an oxidation state: in a salt it's usually smaller, and in an alloy it also counts how the atoms share the space.", "Our own script averages the atoms' charges, and gives any maximum of the density on a bond between two like atoms of a non-metal or metalloid to those atoms.", "The values leave out spin–orbit coupling.", "The remaining notes are on the crystal's structure and ground state.", "Without spin–orbit coupling, the gap in r²SCAN of a halide of Tl or Pb is typically about 10% too narrow."], "structure": {"cell": {"a": 5.772, "c": 11.221}, "sites": [["Ba", "2a", 0, 0, 0], ["Pb", "2c", 0, 0.5, 0.25], ["Cd", "2b", 0, 0, 0.5], ["Cd", "2d", 0, 0.5, 0.75], ["F", "16j", 0.2228, 0.2437, 0.6278]], "relaxed_in": "r²SCAN", "starting_structure": "a calculated one from the Alexandria database"}, "values": {"mean_charges_e": {"Ba": 1.71, "Pb": 1.62, "Cd": 1.53, "F": -0.8}, "mean_basin_volumes_Å3": {"Ba": 22.8, "Pb": 20.6, "Cd": 14.6, "F": 14.1}}, "ground_state": {"method": "r²SCAN", "program": "our DFT code", "energy_above_hull_meV_per_atom": 45, "magnetic_order": "none"}, "run_times": {"this_property": ["Our DFT code, r²SCAN single point with Bader charges (12 atoms, 200 k-points): 33 s on 4 vCPUs (Intel Xeon)."]}}